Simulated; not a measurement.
{"formula": "ScNiSi2", "space_group": "Cmcm", "property": "plasma frequency and Fermi velocity", "method": {"name": "r²SCAN", "program": "The DFT code and BoltzTraP2 26.3.1", "known_error": "In our tests on 28 metals, its plasma frequencies missed the measured ones by 13% in the median and were mostly too high, most of all in the magnets Fe and FeSn, at 1.7 and 2.6 times the measured."}, "notes": ["BoltzTraP2 interpolated the bands from 318 irreducible k-points. The sums over the Fermi surface are at 300 K, without spin–orbit coupling. The plasma frequency is Drude's, unscreened. All electrons are taken to have one mean free path λ, which isn't calculated. Correlations that make electrons heavier are left out."], "structure": {"cell": {"a": 3.738, "b": 16.669, "c": 3.779}, "sites": [["Sc", "4c", 0, 0.102, 0.25], ["Ni", "4c", 0, 0.3283, 0.25], ["Si", "4c", 0, 0.4598, 0.25], ["Si", "4c", 0, 0.7492, 0.25]], "relaxed_in": "r²SCAN", "starting_structure": "a calculated one from the Alexandria database"}, "values": {"plasma_frequency_eV": 4.45, "rms_fermi_velocity_1e5_m_per_s": 5.56, "resistivity_times_mean_free_path_1e-16_ohm_m2": 14.9, "lowest_plasma_frequency_eV": 3.49, "highest_plasma_frequency_eV": 4.9, "resistivity_times_mean_free_path_along_best_axis_1e-16_ohm_m2": 12.5, "resistivity_times_mean_free_path_along_worst_axis_1e-16_ohm_m2": 21.8}, "ground_state": {"method": "r²SCAN", "program": "dft", "energy_above_hull_meV_per_atom": 0, "magnetic_order": "none"}, "notes_on_the_results": {"notes": ["The plasma frequency is 4.90 eV along c, 4.81 along a and 3.49 along b, with a root mean square of 4.45. On their own k-mesh, these sums have 0.36 states per eV and atom at the Fermi level.", "The resistivity times λ is 12.5 × 10⁻¹⁶ Ω m² along c, 13.4 along a and 21.8 along b, with a harmonic mean of 14.9."]}, "run_times": {"this_property": ["r²SCAN single point with band energies (8 atoms, 432 k-points, bands at 125 k-points): 19 s on 4 vCPUs (AMD EPYC).", "r²SCAN single point with band energies, 2 runs (8 atoms, 432 k-points): 10 s (bands at 318 k-points) and 10 s (bands at 320 k-points) on 16 vCPUs (AMD EPYC).", "BoltzTraP2, band interpolation and Boltzmann transport, 2 runs (8 atoms, 4 bands): 5 s (125 irreducible k-points) and 7 s (318 irreducible k-points) on 4 vCPUs (AMD EPYC).", "Together these used 7.4 vCPU-minutes."]}}